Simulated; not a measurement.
{"formula": "BaPdBi", "space_group": "P-6m2", "property": "optical response and colour of a metal", "method": {"name": "r²SCAN+rVV10", "program": "dft", "known_error": "In our tests on 21 metals, its reflectance near 633 nm missed the measured one by 4 percentage points in the median, but by 19 to 28 in copper, TiN and AuAl₂, and in an earlier test by 38 in VN."}, "notes": ["The spectrum is that of independent particles, without local fields or spin–orbit coupling. The free electrons' damping isn't calculated, but taken as 0.1 eV. The transitions between bands are smeared by 0.1 eV, and their lifetimes, which would smooth peaks and dips, are left out.", "The lowest plasmon is taken as the first energy at which ε₁ rises through zero with an ε₂ under 2, or under 5 if that zero is sharp. The strongest peak of energy loss can lie far higher."], "values": {"unscreened_plasma_energy_of_free_electrons_eV": 4.02, "least_unscreened_plasma_energy_over_polarisations_eV": 1.99, "polarisation_of_plasmon_and_onset": "across c", "lowest_plasmon_eV": 1.61, "interband_onset_eV": null, "width_of_clear_window_above_plasmon_eV": 0.0, "reflectance_percent": {"450 nm": 25, "550 nm": 50, "633 nm": 49, "650 nm": 47}, "permittivity_at_633_nm": {"ε1": 0.71, "ε2": 15}, "dip_in_reflectance": {"wavelength_nm": 430, "reflectance_percent": 20}, "interband_ε2": {"0.5 eV": 4.4, "0.75 eV": 6.4, "1 eV": 26, "1.25 eV": 6.6, "1.5 eV": 2.0, "2 eV": 12, "3 eV": 5.1, "5 eV": 5.1}, "colour_CIELAB": {"L*": 76, "a*": -9, "b*": 25, "C*": 27}, "sunlight_absorbed_by_an_opaque_piece_percent": 53, "daylight_through_a_10_nm_film_percent": 40, "width_of_hyperbolic_range_eV": 0.41, "absorption_of_a_small_sphere_in_water_um2_per_um3": {"400 to 700 nm": 24, "700 to 1350 nm": 8.3}, "mean_interband_ε2_from_800_to_2500_nm": 10}, "structure": {"cell": {"a": 4.711, "c": 4.855}, "sites": [["Ba", "1a", 0, 0, 0], ["Pd", "1d", "1/3", "2/3", 0.5], ["Bi", "1f", "2/3", "1/3", 0.5]], "relaxed_in": "r²SCAN+rVV10", "starting_structure": "a calculated one, made by putting other elements into a structure from the Materials Project or the Crystallography Open Database and relaxing it with the learned potential PET-OMat"}, "ground_state": {"method": "r²SCAN+rVV10", "program": "dft", "energy_above_hull_meV_per_atom": 0, "magnetic_order": "none"}, "notes_on_the_results": {"notes": ["A reflectance is a flat surface's at normal incidence, and the colour is that of its mirror reflection in daylight. They and ε are means over polarisations. The film is free-standing, and the sunlight is AM1.5G. The sphere is far smaller than the wavelength, and a value for a range is a mean over photon energy. The dip is the lowest clear local minimum from 390 to 750 nm, and its place is only rough.", "The crystal is so anisotropic that the film is calculated from the whole tensor of ε, and not from its mean. The film's value is the daylight that passes through flat grains which are much wider than the wavelength, averaged over all their orientations, for unpolarised light that falls face on. A single crystal 10 nm thick would pass 37 to 45%, depending on its orientation. A film whose grains are far smaller than its thickness would pass 40%, by Bruggeman's effective medium. We haven't tested either model of the grains against a measured film, and grains of a size between them can give a value outside both.", "The free electrons' plasma energy is 4.02 eV (4.7 across c and 2.0 along c). The plasmon is given for light polarised across c, where the crystal conducts best. That polarisation's ε₁ first rises through zero at 0.82 eV, but with an ε₂ of 21 that is too damped to count as a plasmon. The lowest zero that is sharp, or has little loss, is the plasmon at 1.61 eV. By axis, the lowest plasmons are: 1.61 eV (a zero at 0.82 eV is too damped) across c and none under 8 eV (a zero at 0.62 eV is too damped) along c.", "Up to 8 eV, the mean ε₂ of the transitions between bands has local peaks of 26 at 1.0 eV, 15 at 1.9 eV, 9.5 at 3.6 eV and 6.5 at 6.6 eV. For light polarised across c, the ε₂ of the transitions between bands is already over 1 at 0.3 eV, the lowest energy that is looked at, so no onset is given. It is over 1 at the plasmon, so no clear window, in which it would stay under 1, opens there.", "At 633 nm, by axis, ε is −4.3 + 18i across c and 11 + 7.3i along c. Depending on the polarisation, it reflects 57% across c and 34% along c, a contrast of 23 points.", "Between 0.5 and 5 eV, a small sphere of it in water absorbs with its most prominent peak at 2.57 eV, where its cross-section for each volume is 51 μm² per μm³ and ε is −2.2 + 3.5i for the polarisation that absorbs most. By 5 eV that cross-section has risen further, to 74. The sphere's plasmon needs ε₁ near −3.5 and a small ε₂.", "From 1.15 eV to 1.56 eV the crystal is hyperbolic: ε₁ is negative for one polarisation and positive for another, and in both larger in size than ε₂. The loss matters least at 1.32 eV, where ε is −15 + 6.9i across c and 9.0 + 1.0i along c. Its lower end is set by the negative ε₁, and just beyond it ε is −26 + 27i across c. Its upper end is set by the negative ε₁, and just beyond it ε is −2.3 + 2.5i across c."]}, "run_times": {"this_property": ["r²SCAN+rVV10 single point with independent-particle optics (3 atoms, 9×9×9 k-mesh, 36 empty bands, k·p interpolation between the k-points): 12 min on 4 vCPUs (AMD EPYC)."]}}